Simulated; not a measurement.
{"formula": "Tl2VF6", "space_group": "Immm", "property": "refractive index and optical absorption", "method": {"name": "r²SCAN+U by independent particles, moved to HSE06's gap, without excitons, local fields, phonons or spin–orbit coupling", "program": "dft", "known_error": "We have no test on magnets, and in our tests on 54 other crystals with direct gaps over 1.2 eV, it missed the refractive index measured below the gap by 3% on average."}, "notes": ["The onsets share the error of HSE06's gap. In our tests on 44 magnetic insulators of 3d metals, HSE06 missed the measured gap, mostly an edge of absorption, by 0.7 eV on average, and was usually too wide.", "Coordinates of k are in the reciprocal axes of the conventional cell.", "The remaining notes are on the crystal's structure and ground state.", "In our tests on five chlorides and bromides, the gap in r²SCAN with a U was up to 1.5 eV too narrow. We have tested no fluoride, whose gap may be several eV too narrow.", "r²SCAN+U can choose the wrong magnetic order, or give one to a crystal that really has none.", "A U can give moments to a compound with one d electron that really has none, as it does the metal SrVO₃, and VO₂, whose ions really pair.", "With a U, an order of the d orbitals can distort a crystal far more than it really does."], "caution": "Some of these results are doubtful; see the notes after them.", "structure": {"cell": {"a": 5.939, "b": 5.96, "c": 8.756}, "sites": [["Tl", "4i", 0, 0, 0.2511], ["V", "2b", 0, 0.5, 0.5], ["F", "4j", 0.5, 0, 0.2139], ["F", "8n", 0.2848, 0.2217, 0]], "relaxed_in": "r²SCAN+U (U = 1 eV on V)", "starting_structure": "a calculated one from the Materials Project"}, "values": {"refractive_index_at_long_wavelengths": 1.72, "electronic_permittivity": 2.96, "refractive_index_at_589_nm": 1.75, "refractive_index_at_589_nm_by_polarisation": {"along a": 1.74, "along b": 1.77, "along c": 1.73}, "birefringence_at_long_wavelengths": 0.03, "birefringence_at_589_nm": 0.033, "abbe_number": 37, "onset_of_direct_absorption_at_1_per_μm_eV": 3.27, "onset_above_band_gap_eV": 0.25, "onset_of_direct_absorption_at_10_per_μm_eV": 4.91, "direct_absorption_at_589_nm_per_μm": 0, "efficiency_of_an_ideal_solar_cell_0.5_μm_thick_by_direct_absorption_percent": 0.5}, "ground_state": {"method": "r²SCAN+U", "program": "dft", "energy_above_hull_meV_per_atom": 15, "magnetic_order": "ferromagnetic", "kind_of_order_is_decided_in_this_method": false}, "notes_on_the_results": {"notes": ["Every transition is moved up by 1.76 eV, which makes the least direct gap 3.20 eV, as in HSE06. The band gap in HSE06 is 3.03 eV, and without phonons nothing is absorbed between the two.", "The transition across r²SCAN+U's least direct gap, at the zone-boundary point k = (0.5, 0, 0.5), is forbidden or nearly so: its Kane energy 2|p|²/m is under 0.01 eV. No transition at that point up to 3.0 eV higher has a mean Kane energy of 1 eV.", "Some polarisation reaches 1 per μm at 3.24 eV, but from 3.32 to 4.71 eV none does, and only at 4.78 eV do they all. By axis, it is first reached at 4.78 eV along a, 3.25 eV along b and 3.24 eV along c. In between, the strongest absorption falls back to 0.00 per μm, at 3.55 eV.", "Up to 10 eV, the mean ε₂, smoothed by 0.1 eV, has peaks of 0.69 at 5.0 eV, 0.66 at 5.6 eV, 2.0 at 6.9 eV and 2.4 at 7.6 eV.", "Sunlight (AM1.5G) offers 1.7 mA/cm² above the band gap of 3.03 eV, of which a film 500 nm thick on a mirror, with no reflection at its front, absorbs 0.2 by direct transitions. With only the radiative loss of a perfect absorber with that gap, a film's efficiency would be 0.5%. That is as uncertain as the absorption near the edge.", "The shift exceeds the gap that it corrects, so the strength of the absorption near the edge is uncertain. Where that absorption is strong, the index is uncertain too, even at long wavelengths. In a magnet one shift for all transitions is crude, and those within an ion's own shell, which colour many such crystals, are missing. If p, d or f levels of Tl form a band edge, spin–orbit coupling mixes them, which can brighten a weak or forbidden transition, though not one that parity forbids, and can shrink the spread between polarisations.", "A weaker band lies below the main absorption, and the onset at 1 per μm may be either's.", "The remaining notes are on the crystal's structure and ground state.", "The crystal's structure is within 0.1 Å of space group I4/mmm.", "The crystal's relaxation began in space group Fm-3m with 9 atoms in the primitive cell, and didn't keep that symmetry.", "The crystal lies 15 meV per atom above another structure of this formula, one from OQMD in space group C2/m.", "The magnetic order is undecided, since the lowest states are too close to rank with confidence.", "The gap depends on the order: in r²SCAN+U and on the same k-points, another state, with opposed spins and no net moment, has a gap that is 0.08 eV wider."]}, "run_times": {"this_property": ["HSE06 single point with band energies (9 atoms, 48 k-points, bands at 6 k-points, spin-polarised): 36 s on 16 vCPUs (Intel Xeon).", "r²SCAN+U single point with independent-particle optics (9 atoms, 300 k-points, 150-point k-mesh for the optics, 78 bands, k·p interpolation between the k-points, spin-polarised): 98 s on 4 vCPUs (Intel Xeon).", "r²SCAN+U single point with independent-particle optics (9 atoms, 300 k-points, 1 k-point for the optics, 18 empty bands, spin-polarised): 98 s on 4 vCPUs (Intel Xeon).", "Together these used 23 vCPU-minutes."]}}